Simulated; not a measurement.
{"material": "amorphous SiO₂/largely crystalline HfO₂ with an oxide layer of 50% Pm and 50% Sm, at 10.9×10¹⁴ cations/cm²", "family": "thinner and thicker dipole layers between amorphous silica and largely crystalline hafnia", "design": {"dopant": "Pm", "codopant": "Sm", "share": 50, "cations": 12}, "added_cations_1e14_per_cm2": {"Pm": 5.44, "Sm": 5.44}, "method": "Learned potentials made this structure. NEP89 quenched the two films, and PET-MAD relaxed them, and then, with every mass set to 25 u, melted the middle of the stack at 5000 K, held it at 3200 K for 4.5 ps, cooled it to 1400 K in 9 ps and then to 100 K, and relaxed it. r²SCAN in our DFT code at 500 eV (PAW, Γ point, dipole correction) then relaxed it for up to 12 steps, towards 0.12 eV/Å. Atoms tagged 0 stayed where the potentials put them, and those tagged 2 moved as one body. The undoped stacks' and crystalline oxides' values were calculated beforehand in our DFT code, with the same PAW files. A threshold shift is the vacuum step of a blank, which is the same stack with a layer of HfO₂, less this stack's. The learned potential is poor for open 4f shells, so it melted La in place of Pm, and only the DFT relaxation tells the two apart. There Pm is trivalent, with its 4f electrons held in the core, so their levels are left out of the gap. The learned potential is poor for open 4f shells, so it melted Y in place of Sm, and only the DFT relaxation tells the two apart. There Sm is trivalent, with its 4f electrons held in the core, so their levels are left out of the gap. The blank's layer has as many cations as this one. What HSE06 adds to the blank is taken from a blank with eight. No cell was tested for whether bonds still join the silica to the hafnia.", "check_against_measurements": "At this dose the method failed its check. With La, Al and Y, mean shifts from the blank were 0.37 V off, where predicting no shift gives 0.29, though the three came out in the measured order. From the stack with no layer, which wasn't the check's zero, they were 0.20 V off. The measured values were interpolated or scaled from other doses, and the other elements and quantities are unchecked at this one. No measured shift was compared for Pm. No measured shift was compared for Sm.", "limits": "There is no silicon channel, gate metal or fixed charge, and the layer was put at the interface by hand. The potentials have no explicit long-range electrostatics. PET-MAD's energies favour large dipoles more than r²SCAN's do, so it probably exaggerates differences between layers. The slab's free faces can set its gap. The melt's height is fixed by an assumed volume for each oxide, which the added thickness mostly repeats.", "note": "This is one small glass. Its step scatters from glass to glass by 0.6 to 1.2 V, depending on the layer, so only the mean of many is a prediction. A state's shares are as our DFT code divides it among the atoms, and another division would give other shares.", "caution": "Some of these results are doubtful; see the notes after them.", "zero_of_the_shifts": "The blank only adds HfO₂ to HfO₂, which should shift nothing, yet its vacuum step lies 0.41 ± 0.05 V from that of the stack with no layer, for an unknown cause. So the zero of these shifts is unsure by about that much, and those from the blank were mostly more negative than the measured ones.", "threshold_shift_of_all_cells_V": {"mean": -0.766, "standard_error": 0.071, "cells": 128, "mean_from_the_stack_with_no_layer": -0.356}, "r2SCAN": {"vacuum_step_hafnia_less_silica_eV": -0.839, "slab_gap_eV": 4.124, "highest_filled_state_shares": {"O": 0.95, "Si": 0.0, "Hf": 0.05, "Sm": 0.0, "Pm": 0.0}, "lowest_empty_state_shares": {"O": 0.43, "Si": 0.0, "Hf": 0.56, "Sm": 0.0, "Pm": 0.01}, "threshold_shift_V": -1.044, "largest_force_left_eV_per_angstrom": 0.103, "dopants": {"Pm": {"effective_coordination_number": 5.58, "oxygen_bond_angstrom": 2.369, "share_of_its_oxygens_on_Si": 0.38, "share_of_its_oxygens_on_Hf": 0.55}, "Sm": {"effective_coordination_number": 5.54, "oxygen_bond_angstrom": 2.324, "share_of_its_oxygens_on_Si": 0.36, "share_of_its_oxygens_on_Hf": 0.56}}, "Si_O_Si_bridges": 42, "oxygens_on_one_Si": 12, "O_O_bonds": 0}, "structure_from_the_learned_potentials": {"cell_angstrom": [10.5, 10.5, 31.0], "elements": "O O O Si O O O Si Si Si O O O O Si O O O O O O O O O O Si Si O O O Si Si O Si O O Si O O O Si Si Si O Si O O Si O O O O O O O O Si O Si O O Si Si O Si O Si Si O Si O O O Hf O O Hf O O Hf O O O Hf O O Hf Hf Hf O O Hf Hf O O O Hf Hf O O O O O O O Hf O Hf Hf Hf O O O O O O O Hf O O Hf O O Hf O Hf O O O Hf Hf O Hf O O O O O O O O Hf Hf O O O Sm O Sm Sm O Sm Sm Pm O O O Pm O Pm O O Pm O O O O O O Sm O Pm Pm O", "tags": "100111011010110110000010100110101110001000001010011100100010110000110111221221111112122221112211212222122111121212221111221121111111212112222121111111111111111111111111111111", "positions_angstrom": [[7.31, 9.852, 12.482], [8.244, 7.063, 5.351], [1.873, 1.411, 7.17], [3.268, 5.432, 11.401], [2.223, 5.633, 12.686], [2.547, 6.295, 10.273], [1.326, 9.439, 7.439], [5.907, 6.883, 12.42], [9.689, 2.654, 9.838], [7.905, 9.722, 8.646], [8.715, 5.104, 16.588], [9.821, 8.393, 6.629], [6.391, 7.664, 11.075], [0.219, 2.429, 11.027], [4.308, 3.884, 6.559], [2.801, 0.236, 12.261], [5.891, 3.388, 10.172], [9.495, 9.501, 8.976], [7.973, 9.884, 5.436], [5.726, 4.216, 5.836], [7.394, 2.097, 5.703], [3.8, 10.243, 7.664], [1.226, 5.296, 17.72], [7.485, 3.846, 7.753], [7.625, 5.976, 9.626], [7.238, 3.66, 6.14], [0.405, 1.994, 6.919], [8.225, 2.102, 10.473], [2.85, 7.123, 14.804], [1.698, 5.361, 7.906], [10.086, 6.997, 14.611], [2.68, 9.256, 8.287], [3.435, 3.956, 10.741], [3.21, 9.479, 11.376], [7.349, 5.989, 12.38], [7.784, 0.582, 7.766], [1.443, 4.853, 6.376], [3.001, 4.612, 5.865], [6.954, 3.227, 12.728], [8.394, 4.509, 5.361], [8.338, 4.94, 8.61], [3.43, 1.327, 7.56], [1.965, 6.646, 8.845], [0.536, 7.417, 8.902], [6.247, 10.142, 11.311], [4.382, 4.26, 8.163], [9.413, 4.233, 9.589], [0.031, 8.687, 8.032], [7.431, 8.528, 7.608], [2.476, 9.555, 9.91], [4.788, 9.464, 11.233], [5.9, 1.224, 11.44], [0.649, 3.451, 6.283], [0.347, 5.81, 5.572], [7.038, 9.891, 9.929], [4.195, 2.248, 6.472], [9.213, 5.822, 5.887], [9.158, 5.789, 7.514], [7.835, 6.861, 10.975], [9.852, 1.128, 6.039], [3.909, 2.974, 16.34], [2.375, 1.041, 13.594], [8.248, 0.815, 6.212], [3.086, 7.684, 8.227], [8.273, 8.459, 6.192], [10.147, 2.132, 8.315], [2.135, 7.209, 13.374], [4.4, 3.346, 9.531], [3.798, 1.894, 9.032], [6.827, 2.55, 11.25], [2.769, 8.16, 12.227], [10.092, 5.478, 14.003], [9.068, 0.794, 23.373], [5.144, 9.63, 24.074], [4.583, 0.244, 19.152], [3.87, 2.488, 25.272], [5.343, 5.951, 23.761], [7.107, 6.688, 22.652], [8.098, 9.383, 21.796], [3.72, 3.829, 21.152], [4.74, 7.854, 19.667], [2.558, 1.914, 20.817], [8.931, 9.79, 16.841], [2.764, 7.513, 25.018], [1.493, 2.586, 17.963], [0.976, 4.164, 23.578], [5.237, 2.418, 23.731], [7.698, 0.751, 24.909], [0.306, 6.16, 23.561], [0.106, 9.84, 21.45], [10.011, 4.028, 19.372], [8.355, 7.475, 21.174], [2.524, 4.166, 24.881], [3.324, 9.468, 25.466], [8.833, 3.616, 23.142], [9.446, 7.652, 22.985], [10.405, 2.362, 23.838], [4.07, 0.483, 21.046], [5.943, 7.899, 24.563], [6.792, 5.738, 25.259], [3.73, 4.071, 23.236], [6.258, 4.136, 23.354], [7.758, 1.674, 19.96], [8.658, 9.272, 24.872], [1.069, 8.108, 24.108], [0.739, 5.893, 20.113], [9.968, 7.677, 19.688], [5.625, 9.133, 18.404], [0.837, 2.437, 19.889], [7.919, 7.372, 24.433], [1.351, 9.494, 17.723], [9.066, 2.421, 25.391], [1.94, 4.266, 20.251], [1.393, 2.496, 25.443], [1.494, 5.922, 25.322], [1.048, 0.505, 23.903], [7.497, 6.109, 19.882], [0.926, 9.233, 19.628], [0.591, 7.794, 13.519], [4.512, 5.768, 21.294], [10.155, 9.601, 23.31], [3.797, 7.541, 23.36], [10.172, 0.587, 19.379], [8.915, 0.578, 21.118], [6.081, 10.308, 25.649], [3.006, 4.041, 17.724], [9.101, 2.107, 17.225], [5.022, 2.324, 21.583], [3.86, 5.883, 17.344], [3.469, 7.731, 21.27], [10.17, 3.884, 17.128], [6.387, 0.253, 17.195], [7.83, 4.064, 24.756], [4.407, 3.946, 19.2], [6.361, 0.689, 23.345], [7.56, 9.264, 19.125], [9.73, 5.727, 21.514], [6.591, 2.503, 25.239], [9.222, 5.797, 24.769], [3.747, 0.691, 23.395], [3.949, 5.779, 25.28], [8.117, 0.608, 18.13], [2.623, 0.887, 25.042], [10.181, 2.204, 21.577], [2.966, 2.567, 13.46], [4.674, 5.894, 12.032], [4.971, 6.843, 15.666], [0.304, 3.134, 15.395], [7.909, 5.082, 14.427], [4.211, 0.733, 16.551], [9.108, 7.743, 11.24], [2.171, 7.503, 17.094], [5.453, 5.94, 19.082], [0.735, 3.513, 13.115], [2.615, 0.376, 15.049], [5.502, 1.047, 14.807], [9.23, 10.257, 14.231], [9.712, 9.854, 12.163], [2.037, 7.385, 19.427], [8.191, 3.979, 20.981], [5.725, 7.716, 13.765], [0.224, 7.334, 16.055], [7.135, 9.785, 14.827], [1.677, 6.588, 21.839], [5.835, 4.952, 14.936], [6.376, 7.335, 17.39], [0.754, 1.141, 13.476], [4.292, 8.892, 16.805], [4.843, 9.31, 21.924], [5.025, 3.013, 14.205], [2.569, 9.54, 20.768], [8.713, 7.464, 17.519], [0.213, 0.629, 15.906], [8.493, 7.344, 14.779]]}, "structure_after_r2SCAN": {"cell_angstrom": [10.5, 10.5, 31.0], "elements": "O O O Si O O O Si Si Si O O O O Si O O O O O O O O O O Si Si O O O Si Si O Si O O Si O O O Si Si Si O Si O O Si O O O O O O O O Si O Si O O Si Si O Si O Si Si O Si O O O Hf O O Hf O O Hf O O O Hf O O Hf Hf Hf O O Hf Hf O O O Hf Hf O O O O O O O Hf O Hf Hf Hf O O O O O O O Hf O O Hf O O Hf O Hf O O O Hf Hf O Hf O O O O O O O O Hf Hf O O O Sm O Sm Sm O Sm Sm Pm O O O Pm O Pm O O Pm O O O O O O Sm O Pm Pm O", "tags": "100111011010110110000010100110101110001000001010011100100010110000110111221221111112122221112211212222122111121212221111221121111111212112222121111111111111111111111111111111", "positions_angstrom": [[7.066, 9.667, 12.481], [8.244, 7.063, 5.351], [1.873, 1.411, 7.17], [3.092, 5.25, 11.362], [1.877, 5.393, 12.458], [2.63, 6.234, 10.21], [1.326, 9.439, 7.439], [5.747, 6.59, 12.387], [9.624, 2.612, 9.799], [7.905, 9.722, 8.646], [8.323, 4.447, 16.518], [9.821, 8.393, 6.629], [6.204, 7.441, 11.084], [0.15, 2.406, 10.975], [4.308, 3.884, 6.559], [2.836, 0.056, 12.307], [5.865, 3.327, 10.182], [9.495, 9.501, 8.976], [7.973, 9.884, 5.436], [5.726, 4.216, 5.836], [7.394, 2.097, 5.703], [3.8, 10.243, 7.664], [0.755, 4.431, 17.535], [7.485, 3.846, 7.753], [7.474, 5.923, 9.523], [7.238, 3.66, 6.14], [0.405, 1.994, 6.919], [8.167, 1.949, 10.304], [2.53, 6.683, 14.597], [1.698, 5.361, 7.906], [9.751, 6.553, 14.42], [2.68, 9.256, 8.287], [3.353, 3.813, 10.693], [3.068, 9.302, 11.36], [7.136, 5.649, 12.254], [7.784, 0.582, 7.766], [1.443, 4.853, 6.376], [3.001, 4.612, 5.865], [7.02, 2.796, 12.636], [8.394, 4.509, 5.361], [8.338, 4.94, 8.61], [3.43, 1.327, 7.56], [1.965, 6.646, 8.845], [0.536, 7.417, 8.902], [6.088, 9.946, 11.248], [4.382, 4.26, 8.163], [9.336, 4.206, 9.63], [0.031, 8.687, 8.032], [7.431, 8.528, 7.608], [2.371, 9.519, 9.896], [4.643, 9.244, 11.13], [5.768, 1.046, 11.242], [0.649, 3.451, 6.283], [0.347, 5.81, 5.572], [7.031, 9.717, 9.942], [4.195, 2.248, 6.472], [9.213, 5.822, 5.887], [9.158, 5.789, 7.514], [7.65, 6.649, 10.952], [9.852, 1.128, 6.039], [3.538, 2.199, 16.181], [1.944, 0.626, 13.529], [8.248, 0.815, 6.212], [3.086, 7.684, 8.227], [8.273, 8.459, 6.192], [10.147, 2.132, 8.315], [1.797, 6.937, 13.206], [4.39, 3.324, 9.511], [3.798, 1.894, 9.032], [6.781, 2.324, 11.115], [2.464, 8.009, 12.17], [9.866, 5.09, 13.725], [8.601, -0.263, 23.093], [4.678, 8.574, 23.794], [4.168, -0.688, 18.967], [3.404, 1.431, 24.991], [4.877, 4.894, 23.481], [6.663, 5.624, 22.374], [7.666, 8.303, 21.641], [3.251, 2.812, 20.872], [4.33, 6.877, 19.409], [2.063, 0.914, 20.529], [8.586, 8.987, 16.7], [2.297, 6.457, 24.738], [0.984, 1.662, 17.606], [0.509, 3.107, 23.298], [4.771, 1.361, 23.451], [7.231, -0.306, 24.629], [-0.16, 5.103, 23.281], [-0.408, 8.848, 21.161], [9.572, 3.05, 19.146], [7.954, 6.397, 20.946], [2.057, 3.11, 24.6], [2.858, 8.412, 25.186], [8.373, 2.568, 22.87], [9.005, 6.594, 22.732], [9.939, 1.305, 23.558], [3.574, -0.523, 20.846], [5.476, 6.842, 24.283], [6.326, 4.682, 24.978], [3.263, 3.014, 22.955], [5.792, 3.08, 23.074], [7.31, 0.82, 19.769], [8.191, 8.215, 24.591], [0.603, 7.052, 23.828], [0.316, 4.913, 19.829], [9.533, 6.692, 19.378], [5.273, 8.235, 18.267], [0.35, 1.427, 19.597], [7.452, 6.316, 24.152], [1.019, 8.795, 17.595], [8.6, 1.364, 25.111], [1.536, 3.27, 19.852], [0.926, 1.44, 25.163], [1.028, 4.865, 25.042], [0.581, -0.552, 23.623], [7.153, 5.019, 19.671], [0.485, 8.294, 19.42], [0.255, 7.479, 13.422], [4.069, 4.746, 21.022], [9.688, 8.544, 23.03], [3.331, 6.484, 23.08], [9.685, -0.347, 19.118], [8.362, -0.491, 20.855], [5.615, 9.251, 25.369], [2.535, 3.18, 17.544], [8.669, 1.292, 17.002], [4.529, 1.296, 21.322], [3.439, 4.962, 17.083], [3.036, 6.709, 20.997], [9.696, 3.113, 16.942], [6.02, -0.673, 16.998], [7.363, 3.008, 24.476], [3.976, 2.923, 18.945], [5.894, -0.367, 23.064], [7.21, 8.508, 19.041], [9.328, 4.707, 21.258], [6.125, 1.446, 24.959], [8.756, 4.74, 24.488], [3.281, -0.365, 23.115], [3.482, 4.722, 25.0], [7.719, -0.202, 17.937], [2.156, -0.17, 24.762], [9.704, 1.176, 21.284], [2.478, 2.188, 13.582], [4.426, 5.688, 12.143], [4.653, 6.128, 15.446], [-0.416, 2.58, 15.07], [7.733, 4.318, 14.248], [3.788, -0.084, 16.473], [8.926, 7.507, 11.24], [1.853, 6.748, 16.911], [5.116, 4.917, 18.81], [0.498, 3.176, 13.045], [2.067, -0.178, 14.928], [5.177, 0.29, 14.7], [8.996, 9.659, 14.237], [9.39, 9.559, 12.153], [1.604, 6.466, 19.235], [7.866, 2.953, 20.728], [5.581, 7.384, 13.755], [-0.143, 6.687, 15.906], [6.895, 9.147, 14.756], [1.26, 5.512, 21.564], [5.583, 4.233, 14.766], [6.072, 6.556, 17.215], [0.393, 0.659, 13.123], [3.897, 8.047, 16.708], [4.397, 8.278, 21.649], [4.709, 2.285, 14.063], [2.095, 8.547, 20.593], [8.363, 6.715, 17.275], [-0.169, -0.087, 15.873], [8.156, 6.798, 14.666]]}, "notes_on_the_results": {"known_limit": "Where our DFT code holds a lanthanide's 4f shell in the core, it uses pslibrary's PAW files with an added f projector. That projector was set by agreement with VASP, so a repeat in VASP isn't wholly independent. "}, "run_times": ["melt and quench of 2 cells with the learned potential PET-MAD, 64 runs (174 atoms): 3,325 to 5,804 s each on 4 vCPUs (AMD EPYC, Intel Xeon).", "r²SCAN relaxation in our DFT code, 128 runs (174 atoms): 193 to 1,130 s each on 16 vCPUs (AMD EPYC, Intel Xeon).", "HSE06 single point in our DFT code, 4 runs (174 atoms): 570 to 1,102 s each on 16 vCPUs (AMD EPYC, Intel Xeon)."]}